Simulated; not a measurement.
{"formula": "Ta3Mn2Rh", "space_group": "P4/mmm", "property": "magnetic moments under pressure", "method": {"name": "r²SCAN, from cells of slightly less and more volume with the shape and atoms relaxed, at 0 K", "program": "dft", "known_error": "In our tests of r²SCAN on three strongly magnetic metals, the net moment's fall with pressure was within 12% of the measured one in two of them, but three times too small in YFe₂, and in 29 crystals whose d ln m/d ln V was 1 or more, another meta-GGA found no magnetic order in half, and typically differed by a factor of two in the rest."}, "notes": ["The values leave out spin–orbit coupling."], "caution": "The crystal's structure or ground state is in some doubt; see the notes after the results.", "structure": {"cell": {"a": 3.013, "c": 9.718}, "sites": [["Ta", "1a", 0, 0, 0], ["Ta", "2g", 0, 0, 0.3153], ["Mn", "2h", 0.5, 0.5, 0.1586], ["Rh", "1d", 0.5, 0.5, 0.5]], "relaxed_in": "r²SCAN", "starting_structure": "a calculated one from the Alexandria database"}, "values": {"log_moment_slope_with_log_volume": 2.74, "hydrostatic_bulk_modulus_GPa": 250}, "ground_state": {"method": "r²SCAN", "program": "dft", "energy_above_hull_meV_per_atom": 95, "magnetic_order": "antiferromagnetic"}, "notes_on_the_results": {"notes": ["With 2% less and more volume (steps of 0.02 in ln V), and the shape and atoms relaxed, in the same magnetic order, the pressure changes by +5.21 and −4.79 GPa, which is a bulk modulus of 250 GPa. Each 1% of volume changes a by 0.34% and c by 0.32%.", "The integral of the spin density's size, which is 0.12 μB per atom, changes by −5.38% when squeezed and by +5.59% when stretched, so d ln m/d ln V is 2.74.", "The remaining notes are on the crystal's structure and ground state.", "DFT often gives a metal weak moments that the real one lacks, so this one's may not be real."]}, "run_times": {"this_property": ["r²SCAN relaxation in a fixed cell, 7 runs (12 atoms, 512 k-points, spin-polarised): from 42 s (2 steps) to 98 s (3 steps) on 16 vCPUs (Intel Xeon), summing to 7.4 min."]}}